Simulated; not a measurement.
{"formula": "Rb2PdF4", "space_group": "P4/mmm", "property": "band gap", "method": {"name": "HSE06, without phonons or spin–orbit coupling, but for the values that name the coupling", "program": "dft", "known_error": "We have no test on such crystals, and in our tests on nine compounds of Pd, Pt or Ir without moments, none an oxide, fluoride or chloride, HSE06 missed the measured gap by 0.3 eV on average, either way."}, "notes": ["If this gap lies between the filled and the empty d levels of Pd, excitations within that shell can absorb light far below it."], "values": {"band_gap_eV": 3.83, "gap_type": "indirect, but nearly direct", "valence_top_at": "A", "conduction_bottom_at": "M", "least_direct_gap_eV": 3.86, "least_direct_gap_at": "A", "band_gap_with_spin_orbit_eV": 3.79}, "structure": {"cell": {"a": 6.313, "c": 3.664}, "sites": [["Rb", "2e", 0, 0.5, 0.5], ["Pd", "1a", 0, 0, 0], ["F", "4j", 0.2207, 0.2207, 0]], "relaxed_in": "r²SCAN", "starting_structure": "a calculated one, made by putting other elements into a structure from the Materials Project or the Crystallography Open Database and relaxing it with the learned potential PET-OMat"}, "ground_state": {"method": "r²SCAN", "program": "dft", "energy_above_hull_meV_per_atom": 0, "band_gap_eV": 2.07, "magnetic_order": "none"}, "notes_on_the_results": {"notes": ["The gap with spin–orbit coupling is HSE06's, less the 0.04 eV that the coupling takes from the gap in r²SCAN on this structure."]}, "run_times": {"this_property": ["HSE06 single point (7 atoms, 64 k-points): 10 s on 16 vCPUs (AMD EPYC).", "r²SCAN+SOC single point with band energies (7 atoms, 72 k-points, with a search for the band edges over many further k-points): 7 s on 16 vCPUs (AMD EPYC).", "Together these used 4.5 vCPU-minutes.", "Of these, the runs added for a study of the band edges with spin–orbit coupling (methods run: r²SCAN+SOC) used 1.9 vCPU-minutes.", "A calculation may also rest on runs that weren't added for it."]}}